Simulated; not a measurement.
{"formula": "HgCo2S4", "space_group": "Fd-3m", "property": "effective masses", "method": {"name": "r²SCAN without spin–orbit coupling or phonons, as the bare bands' conductivity masses, averaged over each edge's carriers at 300 K", "program": "The DFT code and BoltzTraP2 26.3.1"}, "notes": ["The distance to the next band is the least at one k-point, among the states within 0.1 eV of the edge.", "Spin–orbit coupling on its heavy atoms can change the masses markedly.", "Spin–orbit coupling splits a degenerate valence top, and in our tests on nine cubic crystals made the holes' density-of-states mass 1.8 times lighter.", "Coordinates of k are in the reciprocal axes of the conventional cell."], "caution": "Some of these results are doubtful; see the notes after them.", "structure": {"origin_choice": 2, "cell": {"a": 9.853}, "sites": [["Hg", "8a", 0.125, 0.125, 0.125], ["Co", "16d", 0.5, 0.5, 0.5], ["S", "32e", 0.2703, 0.2703, 0.2703]], "relaxed_in": "r²SCAN", "starting_structure": "a calculated one, made by putting other elements into a structure from the Materials Project or the Crystallography Open Database and relaxing it with the learned potential PET-OMat"}, "values": {"electron_mass_mₑ": 0.58, "electron_density_of_states_mass_mₑ": 1.8, "effective_density_of_conduction_states_at_300_K_per_cm3": 6.2e+19, "conduction_bottom_at": "near k = (0.83, 0, 0)", "distance_to_the_next_conduction_band_eV": 0.0, "hole_mass_mₑ": 3.2, "hole_density_of_states_mass_mₑ": 7.6, "effective_density_of_valence_states_at_300_K_per_cm3": 5.3e+20, "valence_top_at": "Γ", "distance_to_the_next_valence_band_eV": 0.0}, "ground_state": {"method": "r²SCAN", "program": "dft", "energy_above_hull_meV_per_atom": 21, "magnetic_order": "none"}, "notes_on_the_results": {"notes": ["Three bands meet at the valence top, to within 5 meV.", "The gap of these bands, 0.69 eV, is well under HSE06's with spin–orbit coupling, 1.36, but HSE06 can overstate the gaps of such compounds, so either may be the nearer.", "The remaining notes are on the crystal's structure and ground state.", "Without spin–orbit coupling, a narrow gap in r²SCAN of a compound of Sb, Te, Hg or Tl can be too wide as well as too narrow."], "on_the_method": {"known_error": "We have no test on bands as narrow as its holes', whose masses depend strongly on the functional, and whose real carriers often hop as small polarons."}}, "run_times": {"this_property": ["r²SCAN single point with band energies, 3 runs (14 atoms, 5×5×5 k-mesh): from 8 s (bands at 1 k-point) to 21 s (bands at 55 k-points) on 4 vCPUs (Intel Xeon), summing to 38 s.", "r²SCAN single point with band energies, 4 runs (14 atoms, 5×5×5 k-mesh): from 14 s (bands at 92 k-points) to 27 s (bands at 320 k-points) on 16 vCPUs (Intel Xeon), summing to 87 s.", "BoltzTraP2, band interpolation and Boltzmann transport (14 atoms, 8 bands, 310 irreducible k-points): 8 s on 4 vCPUs (AMD EPYC).", "Together these used 26 vCPU-minutes."]}}